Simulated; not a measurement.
{"formula": "Mg30CoFeO32", "space_group": "P4/mmm", "property": "orbital make-up of the electronic states", "method": {"name": "r²SCAN+U (U = 2.3 eV on Co and 2.5 eV on Fe), with Löwdin's projections of the states", "program": "our DFT code", "known_error": "In our tests on eleven compounds of Cr to Ni, VASP's U, which acts on other orbitals than our DFT code's, gave the d states 1 to 9 points more of the valence edge, in one made the lowest empty state another band's, and moved the d states' centre up by up to 0.4 eV and the anion's p down by up to 0.6 in the five where those were compared, while another choice of orbitals often changes a share by 10 to 60% of itself."}, "notes": ["Our DFT code projects the states on free atoms' orbitals, made orthogonal by Löwdin's method, and our own script averages over energy, so counts and shares are approximate.", "A shell's centre is the mean energy of the middle 80% of its filled states, over all its element's atoms, and its marks are the means around their 10% and 90% points. Its count includes its share of the bonds, so a formally empty shell has one too.", "What a shell has below the lowest energy that is counted, as in the 2s bands of N, O and F, is left out, so its count can be short.", "Energies are from the valence-band top, and states are counted down to −12 eV. A shell may have gaps between its marks, so its centre is a mean and needn't be a level. Weight in a distant band can pull a mark far out, and the centre too.", "The U lowers the filled states of the shell that it acts on and raises the empty ones, so these figures depend on its size.", "The shares of the highest filled and the lowest empty state are means over any states that are degenerate with them. Those within 0.3 eV can differ, since a flatter band nearby can outweigh that state.", "The rest of the states lies in shells that aren't named, such as most elements' outer s, or in no orbital, as between the atoms. Most metals' empty p shells aren't projected on, so their neighbours' counts and shares take in part of that weight.", "The remaining notes are on the crystal's structure and ground state.", "In our tests on oxides, the gap in r²SCAN with a U missed measured ones by 0.5 eV on average, and was about as often too wide as too narrow.", "r²SCAN+U can choose the wrong magnetic order, or give one to a crystal that really has none."], "caution": "The crystal's structure or ground state is in some doubt; see the notes after the results.", "values": {"filled_shells": {"Co 3d": {"electrons_per_atom": 7.2, "centre_eV": -3.61, "lower_mark_eV": -6.3, "upper_mark_eV": -1.3}, "Fe 3d": {"electrons_per_atom": 6.2, "centre_eV": -3.4, "lower_mark_eV": -6.2, "upper_mark_eV": -0.2}, "O 2p": {"electrons_per_atom": 5.5, "centre_eV": -3.87, "lower_mark_eV": -5.9, "upper_mark_eV": -2.5}}, "shares_within_0.3_eV_of_the_valence_band_top_percent": {"Fe 3d": 86, "O 2p": 12, "the rest": 1}, "shares_within_0.3_eV_of_the_conduction_band_bottom_percent": {"Co 3d": 93, "O 2p": 5, "the rest": 2}, "shares_of_the_highest_filled_state_percent": {"Fe 3d": 86, "O 2p": 13, "the rest": 1}, "shares_of_the_lowest_empty_state_percent": {"Co 3d": 93, "O 2p": 5, "the rest": 2}, "other_spins_edge_below_the_valence_band_top_eV": 0.97, "other_spins_edge_above_the_conduction_band_bottom_eV": 0.94, "top_and_bottom_have_opposite_spins": true}, "structure": {"cell": {"a": 8.419, "c": 8.431}, "sites": [["Mg", "1a", 0, 0, 0], ["Mg", "1c", 0.5, 0.5, 0], ["Mg", "2e", 0, 0.5, 0.5], ["Mg", "2f", 0, 0.5, 0], ["Mg", "4j", 0.25, 0.25, 0], ["Mg", "4k", 0.2493, 0.2493, 0.5], ["Mg", "8s", 0.25, 0, 0.25], ["Mg", "8t", 0.25, 0.5, 0.2495], ["Co", "1b", 0, 0, 0.5], ["Fe", "1d", 0.5, 0.5, 0.5], ["O", "2g", 0, 0, 0.2471], ["O", "2h", 0.5, 0.5, 0.2434], ["O", "4i", 0, 0.5, 0.2497], ["O", "4l", 0.25, 0, 0], ["O", "4m", 0.2526, 0, 0.5], ["O", "4n", 0.2491, 0.5, 0], ["O", "4o", 0.2466, 0.5, 0.5], ["O", "8r", 0.2499, 0.2499, 0.2505]], "relaxed_in": "r²SCAN+U (U = 2.3 eV on Co and 2.5 eV on Fe)", "starting_structure": "a calculated one from the Materials Project"}, "ground_state": {"method": "r²SCAN+U", "program": "our DFT code", "energy_above_hull_meV_per_atom": 6, "magnetic_order": "ferrimagnetic", "kind_of_order_is_decided_in_this_method": false}, "notes_on_the_results": {"notes": ["The remaining notes are on the crystal's structure and ground state.", "The lowest calculated mixture of competing phases rests on the fitted energy of Co, with which that metal's compounds are usually off by 0.1 eV for each of its atoms, and seldom by over 0.3. Alloys and other metal-rich compounds of Co are left out in r²SCAN+U, and one of them might lower the mixture.", "The magnetic order is undecided, since the lowest states are too close to rank with confidence.", "The electrons with a U may settle in several states, and this is the lowest that a search found in this cell."]}, "run_times": {"this_property": ["Our DFT code, r²SCAN+U single point with density of states (64 atoms, 3×3×3 k-mesh, 7×7×7 k-mesh for the density of states, spin-polarised): 4.1 min on 16 vCPUs (AMD EPYC)."]}}